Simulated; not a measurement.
{"formula": "CaInGaBi", "space_group": "Pmmm", "property": "optical response and colour of a metal", "method": {"name": "r²SCAN+rVV10", "program": "dft", "known_error": "In our tests on 21 metals, its reflectance near 633 nm missed the measured one by 4 percentage points in the median, but by 19 to 28 in copper, TiN and AuAl₂, and in an earlier test by 38 in VN."}, "notes": ["The spectrum is that of independent particles, without local fields or spin–orbit coupling. The free electrons' damping isn't calculated, but taken as 0.1 eV. The transitions between bands are smeared by 0.1 eV, and their lifetimes, which would smooth peaks and dips, are left out.", "A reflectance is a flat surface's at normal incidence, and the colour is that of its mirror reflection in daylight. They and ε are means over polarisations. The film is free-standing and has that mean ε, and the sunlight is AM1.5G. The sphere is far smaller than the wavelength, and a value for a range is a mean over photon energy.", "The lowest plasmon is taken as the first energy at which ε₁ rises through zero with an ε₂ under 2, or under 5 if that zero is sharp. The strongest peak of energy loss can lie far higher. Over 8 eV ε₁ often grazes zero, so the plasmon can be many eV wide, and another zero could have counted. Its energy hasn't been tested against measurement."], "structure": {"cell": {"a": 4.503, "b": 4.639, "c": 4.91}, "sites": [["Ca", "1a", 0, 0, 0], ["In", "1g", 0, 0.5, 0.5], ["Ga", "1d", 0.5, 0, 0.5], ["Bi", "1f", 0.5, 0.5, 0]], "relaxed_in": "r²SCAN+rVV10", "starting_structure": "a calculated one from the Alexandria database"}, "values": {"unscreened_plasma_energy_of_free_electrons_eV": 6.62, "least_unscreened_plasma_energy_over_polarisations_eV": 6.32, "polarisation_of_plasmon_and_onset": "along c", "lowest_plasmon_eV": 11.98, "interband_onset_eV": null, "reflectance_percent": {"450 nm": 70, "550 nm": 73, "633 nm": 74, "650 nm": 74}, "permittivity_at_633_nm": {"ε1": -18, "ε2": 20}, "interband_ε2": {"0.5 eV": 107, "0.75 eV": 74, "1 eV": 50, "1.25 eV": 28, "1.5 eV": 24, "2 eV": 19, "3 eV": 9.3, "5 eV": 4.7}, "plasmonic_quality_−ε1/ε2_at_633_nm": 0.91, "colour_CIELAB": {"L*": 88, "a*": 0, "b*": 3, "C*": 3}, "sunlight_absorbed_by_an_opaque_piece_percent": 23, "daylight_through_a_10_nm_film_percent": 22, "width_of_hyperbolic_range_eV": 0.0, "absorption_of_a_small_sphere_in_water_um2_per_um3": {"400 to 700 nm": 13, "700 to 1350 nm": 2.7}, "mean_interband_ε2_from_800_to_2500_nm": 53}, "ground_state": {"method": "r²SCAN+rVV10", "program": "dft", "energy_above_hull_meV_per_atom": 123, "magnetic_order": "none"}, "notes_on_the_results": {"notes": ["The free electrons' plasma energy is 6.62 eV (6.3 along a, 6.4 along b and 7.1 along c). The plasmon is given for light polarised along c, where the crystal conducts best. With the transitions between bands, the lowest plasmon lies at 11.98 eV, where that polarisation's ε₁ rises through zero and ε₂, with the free electrons' part, is 0.31.", "For light polarised along c, the ε₂ of the transitions between bands is already over 1 at 0.3 eV, the lowest energy that is looked at, so no onset is given. A clear window, in which it stays under 1 just above the plasmon, is looked for only where the plasmon lies under 5 eV.", "At 633 nm, depending on the polarisation, it reflects 74% along a, 72% along b and 76% along c, a contrast of 4 points.", "The absorption of a small sphere of it in water has no strong, clear peak between 0.5 and 5 eV, but rises to 110 μm² per μm³ by 5 eV. The sphere's plasmon needs ε₁ near −3.5 and a small ε₂."]}, "run_times": {"this_property": ["r²SCAN+rVV10 single point with independent-particle optics (4 atoms, 588 k-points, 294-point k-mesh for the optics, 61 bands, k·p interpolation between the k-points): 58 s on 4 vCPUs (AMD EPYC)."]}}